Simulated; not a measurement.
{"formula": "FeCr2S4", "space_group": "Fd-3m", "property": "sound speeds, the Debye temperature, and rough estimates of the thermal conductivity", "method": {"name": "Christoffel's equation for sound, starting from the crystal as relaxed in PBEsol", "program": "dft", "run_in": "PBEsol", "by_quantity": ["Debye temperature, longitudinal speed of sound, transverse speed of sound: PBEsol, from the elastic constants"], "in_general": "The elastic constants, from strained cells in the ground state's own method, give the speeds and the Debye temperature. Cahill's model gives the conductivity of a glass, and Slack's formula a rough one for the crystal, with no scattering calculated and the anharmonicity guessed from Poisson's ratio. In our test on 51 measured crystals, with r²SCAN's elastic constants, Slack's was typically off by a factor of 2.6, either way. The ground state's own program gives the stresses. Our own scripts fit the elastic constants to them, and apply the published formulas.", "caveats": ["The ground state's runs didn't search the filling of the open d or f shell, so a state of lower energy, perhaps with a gap, may have been missed."]}, "structure": {"origin_choice": 2, "cell": {"a": 9.695}, "sites": [["Fe", "8a", 0.125, 0.125, 0.125], ["Cr", "16d", 0.5, 0.5, 0.5], ["S", "32e", 0.257, 0.257, 0.257]], "relaxed_in": "PBEsol", "starting_structure": "a measured one from the Crystallography Open Database"}, "values": {"longitudinal_sound_speed_of_a_polycrystal_in_km/s": 5.76, "shear_sound_speed_of_a_polycrystal_in_km/s": 3.07, "Debye_mean_of_the_sound_speeds_in_km/s": 3.43, "highest_sound_speed_in_any_direction_in_km/s": 5.76, "lowest_sound_speed_in_any_direction_in_km/s": 3.07, "acoustic_impedance_of_a_polycrystal_in_MRayl": 24.2, "Debye_temperature_from_the_elastic_constants_in_K": 403, "least_lattice_thermal_conductivity_at_300_K_by_Cahill's_model_in_W/(m_K)": 0.91, "lattice_thermal_conductivity_at_300_K_by_Slack's_formula_in_W/(m_K)": null}, "notes_on_the_results": {"notes": ["Sound, from the elastic constants by the DFT code's PBEsol: in a polycrystal 5.76 km/s lengthwise and 3.07 in shear, from a bulk modulus of 86.4 GPa, a shear modulus of 39.6 GPa and a density of 4.20 g/cm³. Its acoustic impedance is 24.2 MRayl.", "The three waves' speeds in km/s are 5.76, 3.07 and 3.07 along a. Over all directions they range from 3.07 to 5.76.", "Debye temperature: 403 K, from a mean speed of 3.43 km/s, which is over the single crystal's directions and weights the slowest waves most.", "Cahill's model gives 0.91 W/(m K) at 300 K for the conductivity that its lattice would have as a glass, which is roughly the least that it could have.", "In PBEsol it is a metal, whose electrons carry and scatter heat, so Slack's estimate is left out."]}, "run_times": {"this_calculation": ["PBEsol relaxation in a fixed cell for the elastic constants, 3 runs (14 atoms, 10×10×10 k-mesh, spin-polarised): from 11 s (2 steps) to 2.0 min (5 steps) on 16 vCPUs (AMD EPYC), summing to 3.8 min."]}}